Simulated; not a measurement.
{"material": "HfS₂ on HfSe₂", "family": "stacked monolayers of transition-metal dichalcogenides", "design": {"first": "HfSe2", "second": "HfS2"}, "what": "The band offsets of one monolayer on another. The barrier for an electron is the second sheet's conduction edge less the first's, and for a hole the first's valence edge less the second's. Where a sheet's two faces are of different elements, the one named last faces the other sheet. A polar sheet's free structure may be given either way up. No sheet's stability was tested. Structures are Cartesian, in Å.", "method": "Each free sheet is relaxed in r²SCAN+rVV10 within its structure type, after a rough relaxation in PBEsol. Its band edges against the vacuum are HSE06's, with r²SCAN's shift by spin–orbit coupling. A slightly strained common cell, relaxed in r²SCAN+rVV10, adds the dipole that joining makes. It stands for a twisted or incommensurate stack, on which the spacing and binding depend. The sheets' mixing of states and screening of each other are left out, as are excitons, and an alloy is one ordered cell. All is in VASP, without spin polarisation.", "check_against_measurements": {"summary": "Five measured barriers for electrons, all between dichalcogenides of Mo, W or Pt, were missed by 0.07 eV on average, and the difference between two that share a sheet by 0.13 eV, against 0.29 for predicting no change. Three are differences of excitons' energies that neglect their binding, so are probably too small (Baranowski 2017, Catanzaro 2023, Zhao 2024), one is converted from a valence offset (Li 2021, with Goryca 2019's gaps), and the only one from tunnelling spectra was missed by 0.26 eV (Zhang 2025). No polar sheet, no sheet of Zr, Hf or Pd, and no gap or binding energy was checked.", "properties": {"barrier for electrons": {"bar": "missed, with only five measured junctions and four independent changes, where it asks for six of each (their error in a change was 0.13 eV, against 0.29 for predicting none)", "least_change_taken_as_resolved": "0.3 eV"}}, "failed": {"barrier for holes": "an error in a change of 1.12 eV, against a bar of 0.35 and 1.07 for predicting no change, mostly through three doubtful measurements among nine"}}, "caution": "Some of these results are doubtful; see the notes after them.", "first": {"name": "HfSe2", "formula": "HfSe2", "structure_type": "octahedra, like CdI₂", "edges_against_the_facing_vacuum_eV": {"r2SCAN": {"valence": -5.887, "conduction": -4.928}, "HSE06": {"valence": -6.115, "conduction": -4.794}, "HSE06_with_spin_orbit_shift": {"valence": -5.924, "conduction": -4.792}}, "edges_in_this_cell's_zone": ["Γ", "M"], "gap_eV": 1.132, "least_direct_gap_eV": 2.052, "vacuum_rise_from_far_to_facing_side_eV": -0.0, "before_relaxing": {"symbols": ["Se", "Hf", "Se"], "cell": [[3.861, 0.0, 0.0], [-1.9305, 3.343724, 0.0], [0.0, 0.0, 17.046895]], "positions": [[-0.0, 2.229149, 7.0], [0.0, 0.0, 8.523448], [1.9305, 1.114575, 10.046895]]}, "relaxed": {"symbols": ["Se", "Hf", "Se"], "cell": [[3.752469, 0.0, 0.0], [-1.876235, 3.249734, 0.0], [0.0, 0.0, 17.114778]], "positions": [[-0.0, 2.166489, 7.0], [-0.0, 0.0, 8.557389], [1.876235, 1.083245, 10.114778]]}}, "second": {"name": "HfS2", "formula": "HfS2", "structure_type": "octahedra, like CdI₂", "edges_against_the_facing_vacuum_eV": {"r2SCAN": {"valence": -6.692, "conduction": -5.065}, "HSE06": {"valence": -6.999, "conduction": -4.911}, "HSE06_with_spin_orbit_shift": {"valence": -6.925, "conduction": -4.918}}, "edges_in_this_cell's_zone": ["Γ", "M"], "gap_eV": 2.007, "least_direct_gap_eV": 2.883, "vacuum_rise_from_far_to_facing_side_eV": 0.0, "before_relaxing": {"symbols": ["S", "Hf", "S"], "cell": [[3.6465, 0.0, 0.0], [-1.82325, 3.157962, 0.0], [0.0, 0.0, 16.877623]], "positions": [[-0.0, 2.105308, 7.0], [0.0, 0.0, 8.438812], [1.82325, 1.052654, 9.877623]]}, "relaxed": {"symbols": ["S", "Hf", "S"], "cell": [[3.628752, 0.0, 0.0], [-1.814376, 3.142591, 0.0], [0.0, 0.0, 16.875097]], "positions": [[-0.0, 2.095061, 7.0], [-0.0, 0.0, 8.437548], [1.814376, 1.04753, 9.875097]]}}, "alignment": "type II, with electrons in HfS₂ and holes in HfSe₂, 1.01 eV apart", "barriers_from_first_into_second_eV": {"electron": -0.119, "hole": 0.994}, "stack": {"principal_strains": [[-0.0163, -0.0163], [0.0172, 0.0172]], "spacing_A": 3.365, "rigid_binding_meV_per_A2": 13.76, "rise_of_second_sheet_by_the_dipole_eV": 0.007, "before_relaxing": {"symbols": ["Se", "Hf", "Se", "Se", "Hf", "Se", "Se", "Hf", "Se", "Se", "Hf", "Se", "Se", "Hf", "Se", "Se", "Hf", "Se", "Se", "Hf", "Se", "S", "Hf", "S", "S", "Hf", "S", "S", "Hf", "S", "S", "Hf", "S", "S", "Hf", "S", "S", "Hf", "S", "S", "Hf", "S"], "cell": [[9.76581, 0.0, 0.0], [4.882904, 8.457438, 0.0], [0.0, 0.0, 23.328875]], "positions": [[9.765809, 5.638292, 7.0], [8.370694, 7.249233, 8.557389], [7.673136, 5.235556, 10.114778], [3.487788, 4.430087, 7.0], [11.858483, 6.041027, 8.557389], [11.160925, 4.027351, 10.114778], [6.975578, 3.221881, 7.0], [5.580462, 4.832822, 8.557389], [4.882904, 2.819145, 10.114778], [10.463367, 2.013676, 7.0], [9.068252, 3.624616, 8.557389], [8.370694, 1.61094, 10.114778], [4.185347, 0.80547, 7.0], [2.790231, 2.416411, 8.557389], [2.092673, 0.402734, 10.114778], [12.55604, 8.054703, 7.0], [6.27802, 1.208205, 8.557389], [10.463367, 7.651967, 10.114778], [6.27802, 6.846498, 7.0], [0.0, 0.0, 8.557389], [4.185346, 6.443762, 10.114778], [12.168483, 5.405557, 16.328875], [11.470925, 7.419233, 14.891327], [10.075809, 5.808293, 13.453778], [8.680694, 4.197351, 16.328875], [7.983136, 6.211027, 14.891327], [6.58802, 4.600087, 13.453778], [1.705116, 1.78094, 16.328875], [10.773367, 3.794616, 14.891327], [9.378252, 2.183676, 13.453778], [5.192905, 2.989146, 16.328875], [4.495347, 5.002822, 14.891327], [3.100231, 3.391882, 13.453778], [7.983136, 0.572735, 16.328875], [7.285578, 2.586411, 14.891327], [5.890463, 0.975471, 13.453778], [9.378252, 7.821968, 16.328875], [3.797789, 1.378205, 14.891327], [7.285578, 8.224703, 13.453778], [5.890462, 6.613762, 16.328875], [0.31, 0.17, 14.891327], [13.563598, 7.016498, 13.453778]]}, "relaxed": {"symbols": ["Se", "Hf", "Se", "Se", "Hf", "Se", "Se", "Hf", "Se", "Se", "Hf", "Se", "Se", "Hf", "Se", "Se", "Hf", "Se", "Se", "Hf", "Se", "S", "Hf", "S", "S", "Hf", "S", "S", "Hf", "S", "S", "Hf", "S", "S", "Hf", "S", "S", "Hf", "S", "S", "Hf", "S"], "cell": [[9.76581, 0.0, 0.0], [4.882904, 8.457438, 0.0], [0.0, 0.0, 23.350615]], "positions": [[9.766175, 5.638353, 7.002461], [8.370962, 7.249011, 8.584933], [7.676099, 5.237495, 10.167402], [3.487306, 4.429515, 7.00005], [11.857766, 6.040835, 8.585531], [11.159749, 4.02706, 10.171692], [6.975635, 3.222174, 7.00024], [5.580917, 4.832045, 8.584087], [4.883979, 2.819406, 10.172115], [10.462831, 2.014387, 7.0], [9.06865, 3.624553, 8.585458], [8.367347, 1.608744, 10.166468], [4.185644, 0.805371, 7.000286], [2.790457, 2.417468, 8.584387], [2.090796, 0.406564, 10.160159], [12.555512, 8.054477, 7.000156], [6.27744, 1.208071, 8.583686], [10.463294, 7.65176, 10.171251], [6.278479, 6.846206, 7.000116], [-0.000346, 0.000231, 8.584722], [4.187591, 6.440364, 10.159888], [12.168802, 5.404877, 16.349733], [11.470617, 7.419496, 14.941042], [10.074388, 5.808216, 13.527741], [8.680558, 4.197203, 16.350615], [7.983209, 6.211002, 14.941268], [6.584637, 4.598366, 13.53226], [1.706288, 1.780869, 16.348922], [10.773456, 3.79469, 14.941328], [9.381696, 2.184878, 13.53371], [5.192232, 2.989268, 16.350229], [4.495343, 5.002009, 14.940984], [3.101002, 3.391837, 13.528061], [7.982599, 0.574632, 16.349374], [7.284864, 2.58615, 14.940446], [5.890898, 0.976945, 13.527246], [9.379568, 7.821667, 16.349238], [3.798317, 1.378652, 14.940429], [7.288042, 8.220677, 13.539108], [5.890458, 6.61353, 16.350612], [0.309967, 0.17016, 14.941349], [13.561055, 7.019545, 13.539173]]}}, "notes_on_the_results": {"warnings": ["One barrier is too near zero for this method to settle the type of alignment."]}, "run_times": ["r²SCAN+rVV10 relaxation of a free sheet in VASP, on 9×9 k-points, 2 runs (3 atoms): 265 to 416 s each on 16 vCPUs (AMD EPYC, Intel Xeon).", "r²SCAN and HSE06 bands of a free sheet in VASP, on 12×12 k-points (3 atoms): 106 s on 16 vCPUs (Intel Xeon).", "r²SCAN bands of a free sheet with spin–orbit coupling in VASP, on 24×24 k-points (3 atoms): 241 s on 16 vCPUs (AMD EPYC).", "r²SCAN and HSE06 bands of a free sheet in VASP, on 18×18 k-points (3 atoms): 206 s on 16 vCPUs (Intel Xeon).", "r²SCAN bands of a free sheet with spin–orbit coupling in VASP, on 36×36 k-points (3 atoms): 525 s on 16 vCPUs (AMD EPYC).", "r²SCAN+rVV10 search for the stack's spacing in VASP, on 3×3 k-points (42 atoms): 750 s on 16 vCPUs (Intel Xeon).", "r²SCAN+rVV10 relaxation of the stack in VASP, on 3×3 k-points (42 atoms): 1,879 s on 16 vCPUs (AMD EPYC).", "r²SCAN+rVV10 energy and dipole of the stack in VASP, on 3×3 k-points (42 atoms): 1,118 s on 16 vCPUs (AMD EPYC).", "r²SCAN+rVV10 energy and dipole of the stack's lower sheet in VASP, on 3×3 k-points (21 atoms): 777 s on 16 vCPUs (AMD EPYC).", "r²SCAN+rVV10 energy and dipole of the stack's upper sheet in VASP, on 3×3 k-points (21 atoms): 566 s on 16 vCPUs (AMD EPYC)."]}